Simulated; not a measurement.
{"formula": "Pd2NbGa", "space_group": "P4/mmm", "property": "relaxed structure and formation energy", "method": {"name": "r²SCAN", "program": "dft", "known_error": "On alloys and other crystals with few anions or none in our tests, it missed measured formation enthalpies by 0.05 eV per atom and volumes by 1.5% on average. Its competing phases and elements may have used any of our builds. Put on one zero, their energies agreed within 0.13 meV per atom in nine of ten, but about one magnetic run in fifty ended in another state."}, "notes": ["A learned potential took the relaxation's first steps, and DFT finished it. No distortion of lower symmetry was looked for, except any that an order of spins or orbitals brings, so the crystal may be unstable against one.", "The hull is built from a list of measured and predicted phases of these elements, in the same method. Most of those were relaxed by a learned potential and then loosely by DFT, which in a few left the potential's cell as it was.", "In our tests the cohesive energies of 22 transition metals missed by 0.4 eV per atom on average, and a compound carries its elements' errors in proportion.", "The states at the Fermi level are averaged over about 0.1 eV."], "structure": {"cell": {"a": 2.87, "c": 7.396}, "sites": [["Pd", "2g", 0, 0, 0.2761], ["Nb", "1c", 0.5, 0.5, 0], ["Ga", "1d", 0.5, 0.5, 0.5]], "relaxed_in": "r²SCAN", "before_relaxation": {"source": "a calculated one from the Alexandria database", "space_group": "P4/mmm", "cell": {"a": 2.885, "c": 7.518}, "sites": [["Pd", "2g", 0, 0, 0.2726], ["Nb", "1c", 0.5, 0.5, 0], ["Ga", "1d", 0.5, 0.5, 0.5]]}}, "values": {"formation_energy_eV_per_atom": -0.459, "energy_above_hull_meV_per_atom": 74, "cohesive_energy_eV_per_atom": 4.83, "band_gap_eV": 0.0, "states_at_fermi_level_per_eV_per_atom": 0.59, "unenhanced_sommerfeld_coefficient_mJ_per_K2_per_mol_of_atoms": 1.39, "density_g_per_cm3": 10.24, "volume_Å3_per_atom": 15.22, "magnetic_order": "none", "dimensions_of_bonding": 3, "is_polar": false, "nearest_neighbours_Å": {"Pd–Ga": 2.62, "Nb–Nb": 2.87}, "neighbours": {"Pd": "4 Ga at 2.62 Å, 4 Pd at 2.87 Å and 4 Nb at 2.88 Å [cuboctahedron]", "Nb": "4 Nb at 2.87 Å and 8 Pd at 2.88 Å [cuboctahedron]", "Ga": "8 Pd at 2.62 Å and 4 Ga at 2.87 Å [cuboctahedron]"}, "shortest_distances_of_other_pairs_Å": {"Nb–Ga": 3.7}, "lowest_mixture_of_other_formulas": [{"formula": "Pd2Ga", "space_group": "Pnma", "share_of_atoms": 0.45, "formation_energy_eV_per_atom": -0.645, "structure_is_from": "the Materials Project"}, {"formula": "NbPd2", "space_group": "Immm", "share_of_atoms": 0.3, "formation_energy_eV_per_atom": -0.436, "structure_is_from": "the Materials Project"}, {"formula": "Nb3Ga2", "space_group": "P4/mbm", "share_of_atoms": 0.25, "formation_energy_eV_per_atom": -0.449, "structure_is_from": "the Materials Project"}], "energy_above_that_mixture_meV_per_atom": 74}, "notes_on_the_results": {"notes": ["The formation energy is relative to fcc Pd (ferromagnetic in r²SCAN, unlike the real metal; the moments lower that metal by about 10 meV per Pd atom), bcc Nb and α-Ga.", "Another structure of this formula, one built by analogy in space group Fm-3m, lies 79 meV per atom above the crystal.", "No lower state came from starting with parallel or opposed spins."]}, "run_times": {"relaxation_and_ground_state": ["The learned potential PET-MAD, first guess at the structure, which DFT may not use (4 atoms): 12 s on 4 vCPUs (AMD EPYC).", "r²SCAN single point, 10 runs: from 5 s (4 atoms, 486 k-points, light settings) to 16 s (8 atoms, 288 k-points, spin-polarised, light settings) on 4 vCPUs (AMD EPYC), summing to 85 s.", "r²SCAN relaxation (4 atoms, 588 k-points, 6 steps): 12 s on 4 vCPUs (AMD EPYC).", "r²SCAN relaxation (4 atoms, 3,468 k-points, 6 steps): 13 s on 16 vCPUs (AMD EPYC).", "r²SCAN single point with band energies (4 atoms, 726 k-points, bands at 329 k-points): 9 s on 4 vCPUs (AMD EPYC).", "Together these used 11 vCPU-minutes."]}}